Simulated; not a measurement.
{"formula": "Pt2GeSi", "space_group": "Pmc2_1", "property": "optical response and colour of a metal", "method": {"name": "r²SCAN", "program": "dft", "known_error": "In our tests on 21 metals, its reflectance near 633 nm missed the measured one by 4 percentage points in the median, but by 19 to 28 in copper, TiN and AuAl₂, and in an earlier test by 38 in VN."}, "notes": ["The spectrum is that of independent particles, without local fields or spin–orbit coupling. The free electrons' damping isn't calculated, but taken as 0.1 eV. The transitions between bands are smeared by 0.1 eV, and their lifetimes, which would smooth peaks and dips, are left out.", "A reflectance is a flat surface's at normal incidence, and the colour is that of its mirror reflection in daylight. They and ε are means over polarisations. The film is free-standing and has that mean ε, and the sunlight is AM1.5G. The sphere is far smaller than the wavelength, and a value for a range is a mean over photon energy.", "The lowest plasmon is taken as the first energy at which ε₁ rises through zero with an ε₂ under 2, or under 5 if that zero is sharp. The strongest peak of energy loss can lie far higher. Over 8 eV ε₁ often grazes zero, so the plasmon can be many eV wide, and another zero could have counted. Its energy hasn't been tested against measurement."], "caution": "The crystal's structure or ground state is in some doubt; see the notes after the results.", "structure": {"cell": {"a": 3.667, "b": 6.05, "c": 5.69}, "sites": [["Pt", "2a", 0, 0.0465, 0], ["Pt", "2b", 0.5, 0.4323, 0.0168], ["Ge", "2a", 0, 0.3386, 0.6912], ["Si", "2b", 0.5, 0.1653, 0.3251]], "relaxed_in": "r²SCAN", "starting_structure": "a calculated one from the Open Quantum Materials Database"}, "values": {"unscreened_plasma_energy_of_free_electrons_eV": 4.53, "least_unscreened_plasma_energy_over_polarisations_eV": 4.22, "polarisation_of_plasmon_and_onset": "along a", "lowest_plasmon_eV": 19.39, "interband_onset_eV": null, "reflectance_percent": {"450 nm": 51, "550 nm": 45, "633 nm": 45, "650 nm": 45}, "permittivity_at_633_nm": {"ε1": 9.1, "ε2": 17}, "interband_ε2": {"0.5 eV": 36, "0.75 eV": 26, "1 eV": 18, "1.25 eV": 14, "1.5 eV": 13, "2 eV": 17, "3 eV": 18, "5 eV": 11}, "colour_CIELAB": {"L*": 73, "a*": 2, "b*": -5, "C*": 5}, "sunlight_absorbed_by_an_opaque_piece_percent": 49, "daylight_through_a_10_nm_film_percent": 26, "width_of_hyperbolic_range_eV": 0.0, "absorption_of_a_small_sphere_in_water_um2_per_um3": {"400 to 700 nm": 11, "700 to 1350 nm": 7.1}, "mean_interband_ε2_from_800_to_2500_nm": 21}, "ground_state": {"method": "r²SCAN", "program": "dft", "energy_above_hull_meV_per_atom": 27, "magnetic_order": "none"}, "notes_on_the_results": {"notes": ["The free electrons' plasma energy is 4.53 eV (4.8 along a, 4.2 along b and 4.5 along c). The plasmon is given for light polarised along a, where the crystal conducts best. That polarisation's ε₁ first rises through zero at 1.43 eV, but with an ε₂ of 15 that is too damped to count as a plasmon. The lowest zero that is sharp, or has little loss, is the plasmon at 19.39 eV.", "Up to 8 eV, the mean ε₂ of the transitions between bands has a local peak of 21 at 2.8 eV. For light polarised along a, the ε₂ of the transitions between bands is already over 1 at 0.3 eV, the lowest energy that is looked at, so no onset is given. A clear window, in which it stays under 1 just above the plasmon, is looked for only where the plasmon lies under 5 eV.", "Between 0.5 and 5 eV, a small sphere of it in water absorbs with its most prominent peak at 1.36 eV, where its cross-section for each volume is 8.3 μm² per μm³ and ε is −2.1 + 16i for the polarisation that absorbs most. By 5 eV that cross-section has risen further, to 45. The sphere's plasmon needs ε₁ near −3.5 and a small ε₂.", "From 4.66 eV to 6.36 eV, ε₁ is negative for one polarisation and positive for another, and that is the widest of several such stretches. But to count as hyperbolic it has to be larger in size than ε₂ in both, and no such range is 0.05 eV wide. Within that stretch it comes nearest at 5.76 eV, where ε is 1.4 + 8.4i along a, −1.7 + 10i along b and 0.48 + 9.1i along c.", "The remaining notes are on the crystal's structure and ground state.", "Another structure of this formula, one from OQMD in space group P2_1/m, lies 18 meV per atom below the crystal."]}, "run_times": {"this_property": ["r²SCAN single point with independent-particle optics (8 atoms, 480 k-points, 240-point k-mesh for the optics, 115 bands, k·p interpolation between the k-points): 3.2 min on 4 vCPUs (Intel Xeon)."]}}